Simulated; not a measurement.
{"formula": "Ba2MnPuSe5", "space_group": "Cmc2_1", "property": "electric field gradients and quadrupole couplings", "method": {"name": "r²SCAN+rVV10", "program": "dft", "known_error": "In our tests on 74 crystals, none a known magnet or with a U, 83 quadrupole couplings lay typically 10% from the measured ones, but small ones can be far off, and in four salts with nearly degenerate d orbitals Fe's Mössbauer splittings were mostly 1.6 to 3 times too large."}, "notes": ["The gradients are for atoms at rest. Vzz is the tensor's principal value of largest size. A coupling is the size of eQVzz/h, for the isotope's tabulated quadrupole moment Q (Stone, IAEA, INDC(NDS)-0833, 2021). A site's number counts its element's sites in the structure's order.", "Spin–orbit coupling is left out, which can move the gradients at and beside Pu. In our tests it moved some heavy elements' by next to nothing, and Bi's in Bi₂Se₃ by over half.", "The gradients are those of the magnetic state, whose order, uneven filling of the orbitals or slight distortion can give a site a gradient or an asymmetry that the structure's symmetry forbids. Where it makes a site's atoms differ, the largest is given. An NQR line leaves out the hyperfine field of that order, which would split it.", "The remaining notes are on the crystal's structure and ground state.", "A partly filled 5f shell has several states in r²SCAN, and a calculation can end in one that is up to 0.1 eV per atom above the lowest, with another gap and another ranking of the magnetic orders.", "r²SCAN puts the filled 5f levels of plutonium too high and the empty ones too low, which can close a gap, and then makes its magnetic order unreliable.", "r²SCAN+rVV10 can give a metal moments that are too large, or that the real one lacks, and can choose the wrong order."], "caution": "Some of these results are doubtful; see the notes after them.", "structure": {"cell": {"a": 4.343, "b": 18.401, "c": 13.163}, "sites": [["Ba", "4a", 0, 0.1134, 0], ["Ba", "4a", 0, 0.1242, 0.367], ["Mn", "4a", 0, 0.4437, 0.2525], ["Pu", "4a", 0, 0.2029, 0.6679], ["Se", "4a", 0, 0.0479, 0.6544], ["Se", "4a", 0, 0.2933, 0.0267], ["Se", "4a", 0, 0.3103, 0.3134], ["Se", "4a", 0, 0.3528, 0.6817], ["Se", "4a", 0, 0.5022, 0.4184]], "relaxed_in": "r²SCAN+rVV10", "starting_structure": "a calculated one from the Alexandria database"}, "values": {"sites": {"Ba1": {"Vzz_1e21_V_per_m2": 6.86, "asymmetry": 0.96, "isotope": "137Ba", "quadrupole_coupling_size_MHz": 39.1, "highest_NQR_line_MHz": 22.4}, "Ba2": {"Vzz_1e21_V_per_m2": 5.15, "asymmetry": 0.72, "isotope": "137Ba", "quadrupole_coupling_size_MHz": 29.4, "highest_NQR_line_MHz": 15.9}, "Mn": {"Vzz_1e21_V_per_m2": 4.14, "asymmetry": 0.48, "Vzz_axis": "towards a neighbouring Se", "isotope": "55Mn", "quadrupole_coupling_size_MHz": 33.0, "highest_NQR_line_MHz": 9.51}, "Pu": {"Vzz_1e21_V_per_m2": null}, "Se1": {"Vzz_1e21_V_per_m2": 5.49, "asymmetry": 0.09}, "Se2": {"Vzz_1e21_V_per_m2": -4.07, "asymmetry": 0.12}, "Se3": {"Vzz_1e21_V_per_m2": 3.33, "asymmetry": 0.06}, "Se4": {"Vzz_1e21_V_per_m2": 1.31, "asymmetry": 0.96}, "Se5": {"Vzz_1e21_V_per_m2": 8.52, "asymmetry": 0.06}}}, "ground_state": {"method": "r²SCAN+rVV10", "program": "dft", "energy_above_hull_meV_per_atom": 8, "magnetic_order": "ferromagnetic", "kind_of_order_is_decided_in_this_method": false}, "notes_on_the_results": {"notes": ["In 10²¹ V/m², Vzz comes out as +13.2 (asymmetry 0.03) at Pu. That isn't given as a value, since the f shell may be partly filled, and this calculation can't be relied on for which of its orbitals are filled.", "By Löwdin's projections, Mn's d orbitals hold 5.35 electrons, and dxy + dx²−y² − (dxz + dyz)/2 − dz² is +0.06, with z along the axis of Vzz. These counts move charge from anions to cations, so they compare only between sites with like neighbours, and to about 0.03 electron. A positive imbalance makes Vzz more positive, but uneven p orbitals, which aren't counted, often outweigh it.", "At Ba1, Ba2, Se1, Se2, Se3, Se4 and Se5, a coarser mesh of k-points may change the gradient by up to a quarter, or by 0.04 × 10²¹ V/m² where it is small.", "Where the asymmetry is near 1, Vzz's sign and axis say little.", "The remaining notes are on the crystal's structure and ground state.", "The ground state's moments on plutonium are the spins alone, without the orbital moments that spin–orbit coupling brings. The real moments on plutonium, and their order, may be quite different, or they may vanish.", "The magnetic order is undecided, since the states that were compared may fill their orbitals differently.", "The ground state's bands, in r²SCAN+rVV10, touch or overlap only slightly, and that functional can close a real gap."]}, "run_times": {"this_property": ["r²SCAN+rVV10 single point with electric field gradients, 2 runs (18 atoms, spin-polarised): 6.6 min (180 k-points) and 10 min (432 k-points) on 16 vCPUs (Intel Xeon).", "r²SCAN+rVV10 single point (18 atoms, 180 k-points, spin-polarised): 10 min on 16 vCPUs (Intel Xeon).", "Together these used 7.2 vCPU-hours."]}}